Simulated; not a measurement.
{"formula": "NbRuTe", "space_group": "R-3m", "property": "relaxed structure and formation energy", "method": {"name": "r²SCAN+rVV10", "program": "dft", "known_error": "On layered crystals in our tests, it missed measured formation enthalpies by 0.08 eV per atom and volumes by 1.9% on average. Its competing phases and elements may have used any of our builds. Put on one zero, their energies agreed within 0.13 meV per atom in nine of ten, but about one magnetic run in fifty ended in another state."}, "notes": ["The values with spin–orbit coupling rest on a further run, with no atom moved. All the others leave it out.", "The hull is built from a list of measured and predicted phases of these elements, in the same method. Most of those were relaxed by a learned potential and then loosely by DFT, which in a few left the potential's cell as it was.", "In our tests the cohesive energies of 22 transition metals missed by 0.4 eV per atom on average, and a compound carries its elements' errors in proportion.", "The states at the Fermi level are averaged over about 0.1 eV.", "The formation energy is relative to hcp Ru, bcc Nb and trigonal Te.", "Our list of phases has no other structure of this formula, so none was compared."], "structure": {"cell": {"a": 4.429, "c": 24.269}, "sites": [["Ru", "6c", 0, 0, 0.1051], ["Nb", "6c", 0, 0, 0.2049], ["Te", "6c", 0, 0, 0.3963]], "relaxed_in": "r²SCAN+rVV10", "before_relaxation": {"source": "a calculated one from the Alexandria database", "space_group": "R-3m", "cell": {"a": 4.457, "c": 25.184}, "sites": [["Ru", "6c", 0, 0, 0.106], ["Nb", "6c", 0, 0, 0.2042], ["Te", "6c", 0, 0, 0.3986]]}}, "values": {"formation_energy_eV_per_atom": -0.329, "energy_above_hull_meV_per_atom": 84, "cohesive_energy_eV_per_atom": 5.65, "band_gap_eV": 0.0, "states_at_fermi_level_per_eV_per_atom": 0.62, "unenhanced_sommerfeld_coefficient_mJ_per_K2_per_mol_of_atoms": 1.46, "density_g_per_cm3": 7.77, "volume_Å3_per_atom": 22.9, "magnetic_order": "none", "formation_energy_with_spin_orbit_eV_per_atom": -0.324, "band_gap_with_spin_orbit_eV": 0.0, "states_at_fermi_level_with_spin_orbit_per_eV_per_atom": 0.61, "dimensions_of_bonding": 2, "is_polar": false, "nearest_neighbours_Å": {"Ru–Nb": 2.42, "Ru–Te": 2.75}, "neighbours": {"Ru": "4 Nb (1 at 2.42 and 3 at 2.62 Å) and 3 Te at 2.75 Å", "Nb": "4 Ru (1 at 2.42 and 3 at 2.62 Å), 3 Te at 3.01 Å and 3 Nb at 3.16 Å", "Te": "3 Ru at 2.75 Å and 3 Nb at 3.01 Å"}, "shortest_distances_of_other_pairs_Å": {"Ru–Ru": 3.93}, "lowest_mixture_of_other_formulas": [{"formula": "Nb3Ru5", "space_group": "Pbam", "share_of_atoms": 0.444, "formation_energy_eV_per_atom": -0.285, "structure_is_from": "our own calculations"}, {"formula": "Nb3Te4", "space_group": "P6_3/m", "share_of_atoms": 0.389, "formation_energy_eV_per_atom": -0.561, "structure_is_from": "the Materials Project"}, {"formula": "RuTe2", "space_group": "Pnnm", "share_of_atoms": 0.167, "formation_energy_eV_per_atom": -0.413, "structure_is_from": "the Materials Project"}], "energy_above_that_mixture_meV_per_atom": 84}, "notes_on_the_results": {"notes": ["DFT reaches this structure both by itself and after a learned potential has taken the relaxation's first steps. No distortion of lower symmetry was looked for, except any that an order of spins or orbitals brings, so the crystal may be unstable against one.", "Through its 3 Te, Ru shares edges with 3 Nb, and corners with 6 Ru (Ru–Te–Ru 107°) and 3 Nb. Through its 3 Te, Nb shares edges with 3 Ru, and corners with 3 Ru and 6 Nb (Nb–Te–Nb 95°).", "The strongest bonds, judged by their lengths, form layers, and the shortest contact between those is Te–Te at 3.98 Å.", "No lower state came from starting with parallel or opposed spins."]}, "run_times": {"relaxation_and_ground_state": ["The learned potential PET-MAD, first guess at the structure, which DFT may not use (6 atoms): 9 s on 4 vCPUs (AMD EPYC).", "r²SCAN+rVV10 single point, 7 runs (6 atoms): from 7 s (256 k-points, light settings) to 12 s (256 k-points, spin-polarised, light settings) on 4 vCPUs (AMD EPYC), summing to 68 s.", "r²SCAN+rVV10 single point, 4 runs (12 atoms, 128 k-points, spin-polarised, light settings): 5 to 15 s each on 16 vCPUs (AMD EPYC), summing to 40 s.", "r²SCAN+rVV10 relaxation, 2 runs (6 atoms): 6 s (338 k-points, 7 steps) and 6 s (722 k-points, 5 steps) on 16 vCPUs (AMD EPYC).", "r²SCAN+rVV10 relaxation, 2 runs (6 atoms, 108 k-points, 5 steps): 9 to 10 s each on 4 vCPUs (AMD EPYC).", "r²SCAN+rVV10 single point with band energies (6 atoms, 392 k-points, bands at 180 k-points): 7 s on 16 vCPUs (AMD EPYC).", "r²SCAN+rVV10 single point with density of states (6 atoms, 196 k-points, 1,568-point k-mesh for the density of states): 8 s on 16 vCPUs (AMD EPYC).", "r²SCAN+rVV10+SOC single point with density of states (6 atoms, 196 k-points, 1,568-point k-mesh for the density of states): 9 s on 16 vCPUs (AMD EPYC).", "Together these used 27 vCPU-minutes."]}}